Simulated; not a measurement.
{"formula": "Sr2In2O5", "space_group": "Ima2", "property": "point defect", "of": {"defect": "V on In's site", "site": ["In", "4b", 0.25, 0.5634, 0.028]}, "method": {"name": "HSE06 supercell at one k-point, with the atoms held where r²SCAN left them after a search in PBEsol, and corrected for its size", "program": "VASP 6.6.1, with our DFT code for the band gap and the permittivities, and pydefect 0.10.1 for the correction", "known_error": "Twelve levels of V to Ni in five semiconductors, none an oxide or halide, lay 0.2 eV too near the valence band on average and up to 0.75."}, "notes": ["Where V has a partly filled d or f shell, its levels are less sure, since its structures and spins are r²SCAN's, and a hybrid too can misplace such a shell.", "Only the nearest neighbours are listed, so longer bonds may be left out.", "The remaining notes are on the crystal's structure and ground state.", "The gap of an oxide of Zn, Cd, In or tetravalent Sn in r²SCAN is often half the real one."], "caution": "Some of these results are doubtful; see the notes after them.", "structure": {"cell": {"a": 15.862, "b": 6.066, "c": 5.837}, "sites": [["Sr", "8c", 0.107, 0.025, 0], ["In", "4a", 0, 0, 0.4866], ["In", "4b", 0.25, 0.5634, 0.028], ["O", "4b", 0.25, 0.6178, 0.3858], ["O", "8c", 0.0161, 0.7442, 0.2403], ["O", "8c", 0.1385, 0.0782, 0.4436]], "relaxed_in": "r²SCAN", "starting_structure": "a measured one from the Crystallography Open Database"}, "values": {"host_band_gap_eV": 2.3, "stable_charges": [2, 1, 0], "further_charges_may_be_stable": true, "transition_levels": [{"charges": "+2/+1", "above_valence_band_eV": 1.23, "below_conduction_band_eV": 1.08}, {"charges": "+1/0", "above_valence_band_eV": null, "below_conduction_band_eV": null}]}, "ground_state": {"method": "r²SCAN", "program": "our DFT code", "energy_above_hull_meV_per_atom": 46, "magnetic_order": "none"}, "notes_on_the_results": {"notes": ["Charges from +2 to 0 were calculated, in a supercell of 90 atoms whose images lie 12.2 Å apart. There, at one mean-value k-point, away from Γ, VASP relaxed 13 defect structures with PBEsol, and then, with r²SCAN, the best at each charge that the defect held. A relaxation stops, often at its first step in the second functional, once it is predicted to gain under 4 meV more in the first or 8 meV in the second, and that gain is counted. One that runs out of steps may have up to 50 meV left. The size correction (after Kumagai and Oba) uses a static permittivity of 11.4 to 15.8 by axis. Of two sites it is on the one that is lowest at a charge of +2, by 0.21 eV in PBEsol. Its other charges were started only there, and on another site its levels may differ.", "VASP then ran HSE06 on two of the defect's structures and on the perfect cell, with the atoms held. Those are the states that were stable in r²SCAN or might become so, and the hybrid hasn't tested any other charge. The valence-band top is the perfect cell's highest level, moved by r²SCAN's step from its k-point to the true top, and the gap of 2.3 eV is HSE06's by our DFT code.", "As the Fermi level rises through the gap, the defect's charge goes from +2 to +1, then 0. (+2/+1) lies 1.23 eV above the valence-band top and 1.08 eV below the conduction-band bottom. (+1/0) isn't settled: at a charge of 0, a further electron may well be held like the one before it, but this method can't show by how much. It isn't known whether the defect can turn negative.", "Counting from the valence-band top, the study from r²SCAN's energies, in the same gap, has (+2/+1) at 1.01 eV; (+1/0) not settled. That study's energy at a charge of +1 isn't plain r²SCAN's, whose self-interaction tends to spread a carrier. The trapped electron's energy is taken from its orbital, as calculated in the same structure without that carrier. Not all of that study's levels are settled.", "At a charge of +2, it has 4 O at 1.70 to 1.77 Å, where In had 4 O at 2.03 to 2.11 Å. At a charge of +1, with one unpaired electron and 90% of the atoms' spin on one V, it has 4 O at 1.74 to 1.87 Å, where In had 4 O at 2.03 to 2.11 Å.", "With self-interaction taken out, the study in r²SCAN traps an electron 1.30 eV from the conduction-band bottom, at a charge of +1. Methods can differ by half an eV or more on such a carrier, even on one structure."]}, "run_times": {"this_property": ["Our DFT code, r²SCAN single point (18 atoms, 32 k-points): 14 s on 4 vCPUs (Intel Xeon 6975P-C).", "Our DFT code, HSE06 single point (18 atoms, 64 k-points): 2.0 min on 16 vCPUs (AMD EPYC).", "Our DFT code, r²SCAN single point with band energies (18 atoms, 64 k-points, bands at 4 k-points): 25 s on 4 vCPUs (Intel Xeon).", "Our DFT code, r²SCAN DFPT Γ-point phonons, permittivity and Born charges with their ground state (18 atoms, 120 k-points, further k-points of its own for the field's response): 1.8 min on 16 vCPUs (AMD EPYC).", "pydefect, finite-size charge corrections, 16 runs: 1 to 4 s each on 4 vCPUs, summing to 39 s.", "Its runs, timed or not, include those on the perfect crystal, and the semilocal search for the defect's structures."]}}